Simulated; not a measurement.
{"formula": "TmCd", "space_group": "Pm-3m", "property": "sound speeds, the Debye temperature, and rough estimates of the thermal conductivity", "method": {"name": "Christoffel's equation for sound, starting from the crystal as relaxed in RPBE", "program": "dft", "run_in": "RPBE", "by_quantity": ["Debye temperature, longitudinal speed of sound, transverse speed of sound: RPBE, from the elastic constants"], "in_general": "The elastic constants, from strained cells in the ground state's own method, give the speeds and the Debye temperature. Cahill's model gives the conductivity of a glass, and Slack's formula a rough one for the crystal, with no scattering calculated and the anharmonicity guessed from Poisson's ratio. In our test on 51 measured crystals, with r²SCAN's elastic constants, Slack's was typically off by a factor of 2.6, either way. The ground state's own program gives the stresses. Our own scripts fit the elastic constants to them, and apply the published formulas.", "caveats": ["Our PAW files hold the 4f electrons of Tm in the core, as those of a trivalent ion, so its 4f moments and levels are left out unless a method treats that shell by name."]}, "values": {"longitudinal_sound_speed_of_a_polycrystal_in_km/s": 3.19, "shear_sound_speed_of_a_polycrystal_in_km/s": 1.74, "Debye_mean_of_the_sound_speeds_in_km/s": 1.89, "highest_sound_speed_in_any_direction_in_km/s": 3.54, "lowest_sound_speed_in_any_direction_in_km/s": 1.23, "acoustic_impedance_of_a_polycrystal_in_MRayl": 28.4, "Debye_temperature_from_the_elastic_constants_in_K": 189, "least_lattice_thermal_conductivity_at_300_K_by_Cahill's_model_in_W/(m_K)": 0.41, "lattice_thermal_conductivity_at_300_K_by_Slack's_formula_in_W/(m_K)": null}, "structure": {"cell": {"a": 3.744}, "sites": [["Tm", "1a", 0, 0, 0], ["Cd", "1b", 0.5, 0.5, 0.5]], "relaxed_in": "RPBE", "starting_structure": "a measured one from the Crystallography Open Database"}, "notes_on_the_results": {"notes": ["Sound, from the elastic constants by the DFT code's RPBE: in a polycrystal 3.19 km/s lengthwise and 1.74 in shear, from a bulk modulus of 54.6 GPa, a shear modulus of 26.8 GPa and a density of 8.90 g/cm³. Its acoustic impedance is 28.4 MRayl.", "The three waves' speeds in km/s are 2.85, 2.19 and 2.19 along a. Over all directions they range from 1.23 to 3.54.", "Debye temperature: 189 K, from a mean speed of 1.89 km/s, which is over the single crystal's directions and weights the slowest waves most.", "Cahill's model gives 0.41 W/(m K) at 300 K for the conductivity that its lattice would have as a glass, which is roughly the least that it could have.", "In RPBE it is a metal, whose electrons carry and scatter heat, so Slack's estimate is left out."]}, "run_times": {"this_calculation": ["RPBE relaxation in a fixed cell for the elastic constants, 2 runs (2 atoms, 22×22×22 k-mesh, 1 step): 5 s each on 16 vCPUs (AMD EPYC)."]}}